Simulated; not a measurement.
{"formula": "BaCu2SnSeS3", "space_group": "P1", "property": "orbital make-up of the electronic states", "method": {"name": "r²SCAN+rVV10, with Löwdin's projections of the states", "program": "our DFT code", "known_error": "In our tests on 61 crystals, our DFT code and VASP agreed within 0.05 eV on a centre and 1 point on a share nine times in ten, but another choice of orbitals often changes a share by 10 to 60% of itself, and typically moves a centre by 0.1 eV, or by 0.3 for an early metal's d and 0.7 for a metal's p."}, "notes": ["Our DFT code projects the states on free atoms' orbitals, made orthogonal by Löwdin's method, and our own script averages over energy, so counts and shares are approximate.", "A shell's centre is the mean energy of the middle 80% of its filled states, over all its element's atoms, and its marks are the means around their 10% and 90% points. Its count includes its share of the bonds, so a formally empty shell has one too.", "Energies are from the valence-band top, and states are counted down to −12 eV, or −17 for Ba 5p, Sn 5s, Sn 5p, Se 4p and S 3p. A shell may have gaps between its marks, so its centre is a mean and needn't be a level. Weight in a distant band can pull a mark far out, and the centre too.", "The shares of the highest filled and the lowest empty state are means over any states that are degenerate with them. Those within 0.3 eV can differ, since a flatter band nearby can outweigh that state.", "The rest of the states lies in shells that aren't named, such as most elements' outer s, or in no orbital, as between the atoms. At the lowest empty state it is so large that the named shells are a poor description. Most metals' empty p shells aren't projected on, so their neighbours' counts and shares take in part of that weight.", "The empty d shell of Ba is projected on for the shares, and not for the counts.", "The d shell of Ba is wide enough to take in part of the neighbours' states, so its weight in the filled states can be too high.", "These states are calculated without spin–orbit coupling, which would split Ba 5p, Se 4p and Sn 5p.", "The remaining notes are on the crystal's structure and ground state.", "r²SCAN+rVV10 puts Cu's and Ag's filled d levels too high, so such a compound's gap is typically 0.6 to 1.1 eV too narrow, and can close."], "caution": "The crystal's structure or ground state is in some doubt; see the notes after the results.", "values": {"filled_shells": {"Ba 5p": {"electrons_per_atom": 6.0, "centre_eV": -12.89, "lower_mark_eV": -13.8, "upper_mark_eV": -12.3}, "Cu 3d": {"electrons_per_atom": 9.7, "centre_eV": -1.75, "lower_mark_eV": -3.5, "upper_mark_eV": -0.7}, "Sn 5s": {"electrons_per_atom": 1.2, "centre_eV": -8.75, "lower_mark_eV": -14.3, "upper_mark_eV": -4.6}, "Sn 5p": {"electrons_per_atom": 2.0, "centre_eV": null, "lower_mark_eV": null, "upper_mark_eV": -2.1}, "Se 4p": {"electrons_per_atom": 4.8, "centre_eV": -2.73, "lower_mark_eV": -5.0, "upper_mark_eV": -0.8}, "S 3p": {"electrons_per_atom": 4.9, "centre_eV": -3.43, "lower_mark_eV": -5.8, "upper_mark_eV": -0.9}}, "shares_within_0.3_eV_of_the_valence_band_top_percent": {"Cu 3d": 50, "S 3p": 33, "Se 4p": 9, "Sn 5p": 2, "Ba 5d": 2, "the rest": 5}, "shares_within_0.3_eV_of_the_conduction_band_bottom_percent": {"S 3p": 21, "Sn 5s": 18, "Se 4p": 10, "Ba 5d": 7, "Cu 3d": 3, "Sn 5p": 1, "the rest": 39}, "shares_of_the_highest_filled_state_percent": {"Cu 3d": 42, "S 3p": 41, "Se 4p": 12, "Ba 5d": 1, "the rest": 4}, "shares_of_the_lowest_empty_state_percent": {"Sn 5s": 17, "S 3p": 16, "Ba 5d": 9, "Se 4p": 8, "Cu 3d": 3, "Sn 5p": 1, "the rest": 47}}, "structure": {"cell": {"a": 6.273, "b": 6.442, "c": 6.338, "alpha": 60.68, "beta": 60.45, "gamma": 79.04}, "sites": [["Ba", "1a", 0, 0, 0], ["Cu", "1a", 0.1981, 0.6132, 0.6552], ["Cu", "1a", 0.7738, 0.3732, 0.4918], ["Sn", "1a", 0.4936, 0.4932, 0.0094], ["Se", "1a", 0.4927, 0.8483, 0.5853], ["S", "1a", 0.1379, 0.4909, 0.4174], ["S", "1a", 0.5048, 0.1598, 0.9288], ["S", "1a", 0.8502, 0.4955, 0.0648]], "relaxed_in": "r²SCAN+rVV10", "starting_structure": "a calculated one from the Open Quantum Materials Database"}, "ground_state": {"method": "r²SCAN+rVV10", "program": "our DFT code", "energy_above_hull_meV_per_atom": 34, "magnetic_order": "none"}, "notes_on_the_results": {"notes": ["Part of Sn 5p lies far down, among the s bands, which pull its lower mark down to −13.6 eV, and can pull its centre too, which comes out at −6.28 eV, so neither is given as a value.", "The highest energy at which Ba 5p holds most of the states is −12.06 eV, and the next band begins 4.25 eV above that.", "The remaining notes are on the crystal's structure and ground state.", "The crystal's relaxation moved far from the starting structure."]}, "run_times": {"this_property": ["Our DFT code, r²SCAN+rVV10 single point with density of states, 2 runs (8 atoms, 5×5×5 k-mesh, 1,200-point k-mesh for the density of states): 76 to 77 s each on 16 vCPUs (AMD EPYC).", "Of these, the runs added for the analysis of the shells (methods run: r²SCAN+rVV10) used 21 vCPU-minutes.", "Of these, the runs added for the analysis of the band edges (methods run: r²SCAN+rVV10) used 20 vCPU-minutes.", "A calculation may also rest on runs that weren't added for it."]}}